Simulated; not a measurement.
{"formula": "MoNi6Sb", "space_group": "Pmm2", "property": "electric field gradients and quadrupole couplings", "method": {"name": "r²SCAN", "program": "our DFT code", "known_error": "In our tests on 74 crystals, 83 quadrupole couplings of various elements lay typically 10% from the measured ones, and within 25% four times in five, though small ones can be far off."}, "notes": ["The gradients are for atoms at rest. Vzz is the tensor's principal value of largest size. A coupling is the size of eQVzz/h, for the isotope's tabulated quadrupole moment Q (Stone, IAEA, INDC(NDS)-0833, 2021). A site's number counts its element's sites in the structure's order.", "Spin–orbit coupling is left out, which can move the gradients at and beside Sb. In our tests it moved some heavy elements' by next to nothing, and Bi's in Bi₂Se₃ by over half.", "The gradient at Ni1, Ni2, Ni3 and Ni4 is less sure than the known error says. In our repeats of gradients over 0.3 × 10²¹ V/m² that passed our other checks, our DFT code's and VASP's sizes differed by over a quarter at 17 of 48 sites of Ni and 12 of 44 of Ir, against 4% of all others."], "caution": "Some of these results are doubtful; see the notes after them.", "values": {"sites": {"Mo": {"Vzz_1e21_V_per_m2": 3.6, "asymmetry": 0.02, "isotope": "95Mo", "quadrupole_coupling_size_MHz": 1.92, "highest_NQR_line_MHz": 0.574}, "Ni1": {"Vzz_1e21_V_per_m2": 5.07, "asymmetry": 0.47, "isotope": "61Ni", "quadrupole_coupling_size_MHz": 19.9, "highest_NQR_line_MHz": 10.3}, "Ni2": {"Vzz_1e21_V_per_m2": -1.74, "asymmetry": 0.14, "isotope": "61Ni", "quadrupole_coupling_size_MHz": 6.83, "highest_NQR_line_MHz": 3.43}, "Ni3": {"Vzz_1e21_V_per_m2": 2.26, "asymmetry": 0.14, "isotope": "61Ni", "quadrupole_coupling_size_MHz": 8.85, "highest_NQR_line_MHz": 4.44}, "Ni4": {"Vzz_1e21_V_per_m2": -1.3, "asymmetry": 0.64, "isotope": "61Ni", "quadrupole_coupling_size_MHz": 5.11, "highest_NQR_line_MHz": 2.72}, "Sb": {"Vzz_1e21_V_per_m2": -1.36, "asymmetry": 0.28, "Vzz_axis": "along c", "isotope": "121Sb", "quadrupole_coupling_size_MHz": 17.8, "highest_NQR_line_MHz": 5.27}}}, "structure": {"cell": {"a": 4.227, "b": 5.105, "c": 4.452}, "sites": [["Mo", "1a", 0, 0, 0], ["Ni", "1b", 0, 0.5, 0.0131], ["Ni", "1c", 0.5, 0, 0.6724], ["Ni", "2g", 0, 0.2458, 0.4927], ["Ni", "2h", 0.5, 0.2419, 0.1711], ["Sb", "1d", 0.5, 0.5, 0.6747]], "relaxed_in": "r²SCAN", "starting_structure": "a calculated one from the Open Quantum Materials Database"}, "ground_state": {"method": "r²SCAN", "program": "our DFT code", "energy_above_hull_meV_per_atom": 58, "magnetic_order": "none"}, "notes_on_the_results": {"notes": ["By Löwdin's projections, Sb's p orbital along the axis of Vzz holds 1.23 electrons, and the two across it 1.22 each on average. These counts move charge from anions to cations, so they compare only between sites with like neighbours, and to about 0.03 electron. In our tests an imbalance of under 0.2 electron followed the gradient poorly.", "At Mo, Ni1, Ni2, Ni3 and Ni4, a coarser mesh of k-points may change the gradient by up to a quarter, or by 0.04 × 10²¹ V/m² where it is small."]}, "run_times": {"this_property": ["Our DFT code, r²SCAN single point with electric field gradients, 2 runs (8 atoms): 34 s (1,980 k-points) and 67 s (4,004 k-points) on 16 vCPUs (AMD EPYC).", "Our DFT code, r²SCAN single point (8 atoms, 896 k-points): 78 s on 4 vCPUs (AMD EPYC).", "Together these used 32 vCPU-minutes."]}}